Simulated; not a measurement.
{"formula": "CdRhPuO6", "space_group": "P-31c", "property": "band gap", "method": {"name": "HSE06, without phonons or spin–orbit coupling", "program": "dft", "known_error": "We have no test on such magnets, and in our tests on four magnetic dioxides of actinides HSE06 missed the measured gap by 0.3 eV on average."}, "notes": ["Spin–orbit coupling, which is left out, splits a partly filled f shell, and may change this gap markedly.", "The remaining notes are on the crystal's structure and ground state.", "A partly filled 5f shell has several states in r²SCAN, and a calculation can end in one that is up to 0.1 eV per atom above the lowest, with another gap and another ranking of the magnetic orders.", "r²SCAN puts the filled 5f levels of plutonium too high and the empty ones too low, so the real gap may be much wider than r²SCAN's, as it was by 1.5 to 2 eV in our tests of three dioxides.", "r²SCAN can choose the wrong magnetic order, or give one to a crystal that really has none."], "caution": "The crystal's structure or ground state is in some doubt; see the notes after the results.", "values": {"band_gap_eV": 1.7, "gap_type": "indirect", "valence_top_at": "Γ", "conduction_bottom_at": "L", "least_direct_gap_eV": 1.79, "least_direct_gap_at": "Γ", "band_gap_with_spin_orbit_eV": null}, "structure": {"cell": {"a": 5.188, "c": 9.977}, "sites": [["Cd", "2b", 0, 0, 0], ["Rh", "2c", "1/3", "2/3", 0.25], ["Pu", "2d", "2/3", "1/3", 0.25], ["O", "12i", 0.0025, 0.3524, 0.138]], "relaxed_in": "r²SCAN", "starting_structure": "a calculated one from the Alexandria database"}, "ground_state": {"method": "r²SCAN", "program": "dft", "energy_above_hull_meV_per_atom": 56, "band_gap_eV": 0.7, "band_gap_with_spin_orbit_eV": 0.53, "magnetic_order": "antiferromagnetic", "kind_of_order_is_decided_in_this_method": false}, "notes_on_the_results": {"notes": ["HSE06 with spin–orbit coupling isn't set up here for magnets. The change that the coupling makes in r²SCAN would leave a gap of 1.54 eV, but what it does to this partly filled shell there needn't hold in HSE06.", "The remaining notes are on the crystal's structure and ground state.", "The ground state's moments on plutonium are the spins alone, without the orbital moments that spin–orbit coupling brings. The real moments on plutonium, and their order, may be quite different, or they may vanish.", "The magnetic order is undecided, since the lowest states are too close to rank with confidence."]}, "run_times": {"this_property": ["HSE06 single point with band energies, 2 runs (18 atoms, 48 k-points, bands at 4 k-points, spin-polarised): 6.9 to 8.2 min each on 16 vCPUs (Intel Xeon).", "PBEsol+U single point, 2 runs (18 atoms, 12 k-points, spin-polarised): 15 to 24 s each on 4 vCPUs (Intel Xeon).", "PBEsol+U search for the lowest filling of the orbitals (18 atoms, 12 k-points, spin-polarised, light settings): 2.8 min on 4 vCPUs (Intel Xeon).", "Together these used 4.2 vCPU-hours."]}}